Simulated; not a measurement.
{"formula": "RbMnAuS2", "space_group": "Cmme", "property": "Mössbauer parameters", "of": {"nucleus": "197Au"}, "method": {"name": "r²SCAN+rVV10", "program": "dft", "known_error": "Those of linear gold(I) were 11 to 38% too small, and those of square-planar gold(III) up to 1.9 mm/s off, most of all where the measured one is near zero. These runs use the DFT code's usual PAW data, as the ground state did."}, "notes": ["The hyperfine field rests on the calculated magnetic order, leaves out its orbital and dipolar parts, which can be as large, and isn't given as a value. It has hardly been tested at this nucleus, and may be several times off.", "Spin–orbit coupling is left out, which can move the gradients at and beside Au. In our tests it moved some heavy elements' by next to nothing, and Bi's in Bi₂Se₃ by over half.", "The gradients are those of the magnetic state, whose order, uneven filling of the orbitals or slight distortion can give a site a gradient or an asymmetry that the structure's symmetry forbids.", "The remaining notes are on the crystal's structure and ground state.", "Without a U, the gap in r²SCAN+rVV10 of a compound with moments on an open d shell can be several times too narrow.", "With spin–orbit coupling a gap in r²SCAN+rVV10 is usually too narrow, so it needn't be nearer the real one than the gap without.", "r²SCAN+rVV10 can choose the wrong magnetic order, or give one to a crystal that really has none."], "structure": {"cell": {"a": 5.992, "b": 13.519, "c": 5.902}, "sites": [["Rb", "4g", 0, 0.25, 0.2747], ["Mn", "4a", 0.25, 0, 0], ["Au", "4d", 0, 0, 0.5], ["S", "8m", 0, 0.1109, 0.8016]], "relaxed_in": "r²SCAN+rVV10", "starting_structure": "a calculated one from the Alexandria database"}, "values": {"sites": {"Au": {"isomer_shift_mm_per_s": null, "quadrupole_splitting_mm_per_s": -5.25, "Vzz_1e21_V_per_m2": -46.1, "asymmetry": 0.67, "Vzz_axis": "towards a neighbouring S", "contact_hyperfine_field_T": null}}}, "ground_state": {"method": "r²SCAN+rVV10", "program": "dft", "energy_above_hull_meV_per_atom": 0, "magnetic_order": "antiferromagnetic"}, "notes_on_the_results": {"notes": ["The parameters are for atoms at rest. Velocities are for the γ ray of 77.3 keV. The splitting has the sign of eQVzz, for the ground level's tabulated quadrupole moment Q of +547 mb (Stone, IAEA, INDC(NDS)-0833, 2021).", "At Au the isomer shift comes out as +2.13 mm/s.", "At Au the calculation gives a contact hyperfine field of zero.", "By Löwdin's projections in the DFT code, Au's d orbitals hold 9.69 electrons, and dxy + dx²−y² − (dxz + dyz)/2 − dz² is +0.23, with z along the axis of Vzz. These counts move charge from anions to cations, so they compare only between sites with like neighbours, and to about 0.03 electron. A positive imbalance makes Vzz more positive, but uneven p orbitals, which aren't counted, often outweigh it.", "The isomer shift is against a source in Pt, from the density at the nucleus by a straight line that is fitted to the measured shifts of 12 sites. It misses those by nearly a fifth of their range, so the shift isn't given as a value.", "The remaining notes are on the crystal's structure and ground state.", "The crystal's relaxation began in space group P2/c with 10 atoms in the primitive cell, and ended within 0.03 Å of the higher symmetry of space group Cmme."]}, "run_times": {"this_property": ["r²SCAN+rVV10 single point with electric field gradients (20 atoms, 80 k-points, spin-polarised): 77 s on 16 vCPUs (Intel Xeon).", "r²SCAN+rVV10 single point (20 atoms, 80 k-points, spin-polarised): 67 s on 16 vCPUs (Intel Xeon).", "Together these used 38 vCPU-minutes."]}}